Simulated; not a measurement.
{"formula": "NaLiUS3", "space_group": "P2_1/m", "property": "effective masses", "method": {"name": "r²SCAN without spin–orbit coupling or phonons, as the bare bands' conductivity masses, averaged over each edge's carriers at 300 K", "program": "The DFT code and BoltzTraP2 26.3.1"}, "notes": ["A carrier's mass is the harmonic mean over directions.", "The distance to the next band is the least at one k-point, among the states within 0.1 eV of the edge.", "The moments are held in their order, which a real crystal may have lost at 300 K. Another order, even of nearly the same energy, can halve or double a heavy mass.", "Values are capped at 50 mₑ. A heavier mass is only rough, and the interpolation's noise can make it far too light.", "In reality an actinide's 5f bands are much changed by spin–orbit coupling and by correlation, which are left out, so the figures for any edge that is made of them are only a rough guide.", "The remaining notes are on the crystal's structure and ground state.", "A partly filled 5f shell has several states in r²SCAN, and a calculation can end in one that is up to 0.1 eV per atom above the lowest, with another gap and another ranking of the magnetic orders.", "The ground state's moments on uranium are the spins alone, without the orbital moments that spin–orbit coupling brings. The real moments on uranium, and their order, may be quite different, or they may vanish.", "r²SCAN puts the filled 5f levels of uranium too high and the empty ones too low, so the real gap may be much wider than r²SCAN's.", "With spin–orbit coupling a gap in r²SCAN is usually too narrow, so it needn't be nearer the real one than the gap without.", "r²SCAN can choose the wrong magnetic order, or give one to a crystal that really has none."], "caution": "Some of these results are doubtful; see the notes after them.", "structure": {"cell": {"a": 6.872, "b": 4.072, "c": 9.473, "beta": 92.76}, "sites": [["Na", "2e", 0.089, 0.25, 0.1782], ["Li", "2e", 0.7951, 0.25, 0.4759], ["U", "2e", 0.4051, 0.25, 0.814], ["S", "2e", 0.0829, 0.25, 0.6611], ["S", "2e", 0.4507, 0.25, 0.3309], ["S", "2e", 0.7252, 0.25, 0.0074]], "relaxed_in": "r²SCAN", "starting_structure": "a calculated one from the Alexandria database"}, "values": {"electron_mass_mₑ": 7.5, "electron_masses_by_direction_mₑ": {"along b": 4.0, "along a": 6.9, "normal to the ab plane": "over 50"}, "electron_density_of_states_mass_mₑ": 7.1, "effective_density_of_conduction_states_at_300_K_per_cm3": 4.8e+20, "distance_to_the_next_conduction_band_of_its_spin_eV": 0.0, "hole_mass_mₑ": 3.8, "hole_masses_by_direction_mₑ": {"along b": 1.3, "along a": "over 50", "normal to the ab plane": "over 50"}, "hole_density_of_states_mass_mₑ": 5.7, "effective_density_of_valence_states_at_300_K_per_cm3": 3.4e+20, "distance_to_the_next_valence_band_of_its_spin_eV": 0.03}, "ground_state": {"method": "r²SCAN", "program": "dft", "energy_above_hull_meV_per_atom": 38, "magnetic_order": "antiferromagnetic"}, "notes_on_the_results": {"notes": ["Electrons: 3.98 mₑ along b, 6.94 along a and 170 normal to the ab plane, with a harmonic mean of 7.48. Their density-of-states mass, with all bands and valleys, is 7.14 mₑ. At the edge's own wavevector, the next band of its spin lies 0.02 eV higher. Among the states within 0.1 eV of the edge, that vertical distance falls to zero.", "Holes: 1.28 mₑ along b, 140 along a and 11000 normal to the ab plane, with a harmonic mean of 3.81. Their density-of-states mass, with all bands and valleys, is 5.67 mₑ. At the edge's own wavevector, the next band of its spin lies 0.05 eV lower. Among the states within 0.1 eV of the edge, that vertical distance falls to about 0.03 eV.", "The gap of these bands, 0.54 eV, is well under HSE06's, 2.48, so their edges may be other states than the real ones, or have other shapes.", "The magnetic cell is twice as large as the crystal's primitive cell. That folds the bands, so the next band can be the same one, brought from another wavevector.", "The remaining notes are on the crystal's structure and ground state.", "The crystal's relaxation moved far from the starting structure."], "on_the_method": {"known_error": "We have no test on magnets or on bands as narrow as its electrons' and holes', whose masses depend strongly on the functional, and whose real carriers often hop as small polarons."}}, "run_times": {"this_property": ["r²SCAN single point with band energies, 6 runs (24 atoms, 72 k-points, spin-polarised): from 29 s (bands at 1 k-point) to 2.8 min (bands at 145 k-points) on 16 vCPUs, summing to 9.6 min.", "BoltzTraP2, band interpolation and Boltzmann transport (24 atoms, 20 bands, 283 irreducible k-points): 5 s on 4 vCPUs (AMD EPYC).", "Together these used 2.6 vCPU-hours."]}}